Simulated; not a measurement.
{"material": "amorphous SiO₂/largely crystalline HfO₂ with an oxide layer of 75% Ge and 25% Be", "family": "dipole layers between amorphous silica and largely crystalline hafnia", "design": {"dopant": "Ge", "codopant": "Be", "share": 25}, "added_cations_1e14_per_cm2": {"Be": 1.81, "Ge": 5.44}, "method": "Learned potentials made this structure. NEP89 quenched the two films, and PET-MAD relaxed them, and then, with every mass set to 25 u, melted the middle of the stack at 5000 K, held it at 3200 K for 4.5 ps, cooled it to 1400 K in 9 ps and then to 100 K, and relaxed it. r²SCAN at 500 eV (PAW, Γ point, dipole correction) then relaxed it for up to 12 steps, towards 0.12 eV/Å. Atoms tagged 0 stayed where the potentials put them, and those tagged 2 moved as one body. The undoped stacks' and crystalline oxides' values were calculated beforehand in the DFT code, with the same PAW files. A threshold shift is the vacuum step of a blank, which is the same stack with a layer of HfO₂, less this stack's.", "check_against_measurements": "This method missed its check: for six elements, differences between mean shifts were 0.32 V off, where 0.25 was allowed and predicting no change gives 0.44. That supports a large change's direction, and not its size. The other quantities are unchecked. No measured shift was compared for Be. No measured shift was compared for Ge.", "limits": "There is no silicon channel, gate metal or fixed charge, and the layer was put at the interface by hand. The potentials have no explicit long-range electrostatics. PET-MAD's energies favour large dipoles more than r²SCAN's do, so it probably exaggerates differences between layers. The slab's free faces can set its gap. The melt's height is fixed by an assumed volume for each oxide, which the added thickness mostly repeats.", "note": "This is one small glass. Its step scatters from glass to glass by 0.6 to 1.2 V, depending on the layer, so only the mean of many is a prediction. A state's shares are as the DFT code divides it among the atoms, and another division would give other shares.", "zero_of_the_shifts": "The blank only adds HfO₂ to HfO₂, which should shift nothing, yet its vacuum step lies 0.26 ± 0.05 V from that of the stack with no layer, for an unknown cause. So the zero of these shifts is unsure by about that much, and those from the blank were mostly more negative than the measured ones. This layer's mean shift is negative from the blank and positive from the stack with no layer, so the calculation doesn't show which way it moves a threshold.", "threshold_shift_of_all_cells_V": {"mean": -0.013, "standard_error": 0.083, "cells": 125, "mean_from_the_stack_with_no_layer": 0.26}, "r2SCAN": {"vacuum_step_hafnia_less_silica_eV": -1.657, "slab_gap_eV": 4.146, "highest_filled_state_shares": {"O": 0.95, "Si": 0.03, "Hf": 0.0, "Ge": 0.01, "Be": 0.02}, "lowest_empty_state_shares": {"O": 0.57, "Si": 0.01, "Hf": 0.23, "Ge": 0.18, "Be": 0.0}, "threshold_shift_V": 0.017, "largest_force_left_eV_per_angstrom": 0.075, "dopants": {"Be": {"effective_coordination_number": 2.78, "oxygen_bond_angstrom": 1.538, "share_of_its_oxygens_on_Si": 0.33, "share_of_its_oxygens_on_Hf": 0.33}, "Ge": {"effective_coordination_number": 3.94, "oxygen_bond_angstrom": 1.755, "share_of_its_oxygens_on_Si": 0.14, "share_of_its_oxygens_on_Hf": 0.68}}, "Si_O_Si_bridges": 45, "oxygens_on_one_Si": 6, "O_O_bonds": 0}, "HSE06_on_that_structure": {"vacuum_step_hafnia_less_silica_eV": -1.771, "slab_gap_eV": 5.281}, "structure_from_the_learned_potentials": {"cell_angstrom": [10.5, 10.5, 29.0], "elements": "O O Si O Si O Si O O O O Si O Si O O Si O O O O O O Si O O O O Si O O O Si Si Si O O Si O O Si O Si O O Si Si O O Si O Si Si O Si Si O O O O O O O O O O O Si O O Si Si O O Hf Hf O O O Hf Hf O O O O Hf Hf O Hf O Hf Hf O O O O O O O Hf Hf O O O O O O O O O Hf Hf O O O Hf Hf O O Hf O Hf O O O O Hf O Hf Hf O Hf Hf O O O O O Hf O Hf O O O O Ge Ge O O O O Ge O Ge Be O O O O Ge O Be Ge O O O", "tags": "0000110011101101010100000011000010000101101100111010111101000110010010101112212211121221222121112122111121111221121212222122211122211222121212211111111111111111111111", "positions_angstrom": [[2.664, 7.051, 7.633], [5.564, 3.476, 8.104], [6.219, 0.589, 7.134], [2.446, 10.055, 9.044], [2.452, 5.53, 13.268], [7.336, 9.705, 10.574], [6.163, 3.412, 6.604], [1.375, 8.033, 5.6], [7.603, 8.486, 13.1], [7.566, 7.042, 10.566], [9.796, 8.1, 11.661], [8.824, 4.387, 7.422], [3.812, 5.842, 12.255], [8.889, 1.791, 12.017], [7.292, 1.156, 8.246], [0.132, 5.494, 11.243], [5.41, 6.345, 6.11], [4.001, 7.126, 9.963], [6.736, 7.254, 5.801], [0.208, 10.098, 10.309], [0.376, 8.959, 7.852], [8.032, 5.595, 8.102], [9.531, 3.603, 8.662], [0.558, 3.048, 8.684], [3.46, 4.846, 8.683], [6.916, 9.828, 6.4], [1.512, 6.844, 13.12], [5.278, 3.622, 12.885], [0.179, 8.973, 6.253], [4.008, 6.889, 5.416], [3.392, 2.081, 8.704], [5.607, 4.732, 5.786], [0.587, 3.959, 11.544], [7.649, 8.38, 6.592], [3.836, 6.4, 8.56], [9.908, 4.815, 6.281], [5.872, 1.86, 6.137], [2.054, 8.399, 13.293], [5.21, 6.528, 7.709], [1.387, 7.824, 10.146], [10.32, 9.666, 11.831], [7.77, 8.082, 8.202], [4.163, 7.357, 11.529], [9.804, 6.848, 9.294], [9.162, 8.438, 5.954], [3.307, 0.58, 8.082], [8.221, 6.851, 9.091], [1.027, 9.541, 12.882], [9.95, 3.018, 12.201], [0.934, 4.253, 6.176], [1.81, 4.192, 12.61], [4.21, 3.451, 8.968], [7.279, 0.761, 9.894], [5.935, 1.399, 10.565], [1.107, 9.21, 9.275], [7.127, 8.342, 11.511], [0.987, 2.714, 5.554], [4.508, 3.62, 10.537], [1.383, 4.032, 7.705], [1.86, 5.415, 5.542], [4.829, 0.07, 7.83], [1.097, 3.185, 10.204], [8.566, 1.584, 10.432], [2.594, 0.757, 6.627], [7.766, 3.491, 6.622], [7.341, 3.99, 16.081], [0.278, 0.039, 5.747], [2.464, 6.873, 6.013], [5.606, 7.913, 11.797], [0.528, 1.597, 7.936], [0.067, 7.012, 10.689], [1.073, 1.298, 6.406], [10.356, 8.734, 18.044], [4.512, 10.429, 15.782], [8.405, 5.547, 19.494], [2.464, 8.758, 23.163], [0.994, 8.761, 21.77], [7.641, 10.294, 18.912], [8.965, 8.769, 21.562], [2.466, 1.756, 23.162], [0.778, 0.094, 18.087], [7.317, 1.909, 17.797], [5.051, 9.033, 17.823], [1.318, 0.009, 23.584], [10.147, 3.489, 19.808], [2.465, 5.254, 23.16], [10.382, 3.507, 22.047], [2.46, 3.559, 20.064], [7.719, 5.26, 23.147], [3.763, 7.007, 23.533], [5.128, 7.008, 22.057], [3.623, 1.606, 19.461], [3.762, 0.007, 23.538], [6.834, 5.499, 17.993], [7.26, 9.475, 15.932], [9.95, 1.748, 17.831], [8.965, 1.758, 21.565], [6.317, 1.666, 15.534], [0.997, 5.257, 21.764], [5.126, 0.008, 22.06], [3.576, 5.277, 19.482], [4.79, 6.903, 19.898], [4.788, 10.477, 20.013], [2.277, 6.913, 19.71], [3.711, 8.762, 21.577], [9.432, 0.333, 12.49], [10.083, 0.132, 19.877], [2.859, 5.319, 14.801], [2.455, 10.308, 19.132], [6.24, 8.76, 21.764], [5.129, 3.507, 22.057], [0.917, 6.952, 18.287], [10.125, 6.893, 19.885], [6.243, 1.756, 21.77], [1.6, 4.948, 18.002], [10.384, 7.009, 22.046], [3.798, 8.658, 19.382], [9.016, 7.012, 23.515], [6.572, 0.006, 23.582], [7.718, 8.76, 23.149], [8.968, 5.26, 21.562], [8.82, 8.797, 19.491], [1.318, 3.508, 23.584], [9.014, 0.011, 23.525], [3.714, 1.755, 21.576], [3.583, 2.507, 15.216], [3.989, 8.532, 16.063], [2.607, 7.985, 17.528], [7.72, 1.757, 23.153], [10.38, 0.011, 22.05], [3.763, 3.504, 23.533], [6.271, 0.189, 17.22], [8.605, 1.751, 19.34], [6.243, 5.26, 21.763], [6.573, 3.512, 23.578], [1.321, 7.006, 23.578], [7.588, 7.311, 19.646], [9.013, 3.51, 23.518], [2.73, 3.916, 16.186], [3.714, 5.254, 21.577], [6.076, 3.505, 18.109], [0.996, 1.76, 21.768], [6.574, 7.01, 23.577], [4.963, 3.554, 19.885], [3.236, 8.46, 12.198], [1.142, 3.446, 18.921], [7.922, 5.57, 16.571], [9.391, 5.752, 17.634], [5.381, 7.645, 14.981], [7.619, 3.598, 19.557], [0.792, 0.426, 16.122], [10.371, 1.911, 15.998], [8.033, 6.783, 15.338], [7.05, 8.17, 14.778], [4.531, 4.36, 11.82], [2.509, 8.593, 14.79], [7.508, 2.14, 12.769], [4.85, 1.729, 17.923], [4.925, 0.914, 13.098], [5.833, 2.135, 12.17], [0.839, 3.35, 15.906], [7.597, 2.584, 15.422], [4.775, 1.352, 14.772], [8.947, 1.983, 15.099], [1.96, 2.09, 18.121], [4.167, 4.504, 17.597]]}, "structure_after_r2SCAN": {"cell_angstrom": [10.5, 10.5, 29.0], "elements": "O O Si O Si O Si O O O O Si O Si O O Si O O O O O O Si O O O O Si O O O Si Si Si O O Si O O Si O Si O O Si Si O O Si O Si Si O Si Si O O O O O O O O O O O Si O O Si Si O O Hf Hf O O O Hf Hf O O O O Hf Hf O Hf O Hf Hf O O O O O O O Hf Hf O O O O O O O O O Hf Hf O O O Hf Hf O O Hf O Hf O O O O Hf O Hf Hf O Hf Hf O O O O O Hf O Hf O O O O Ge Ge O O O O Ge O Ge Be O O O O Ge O Be Ge O O O", "tags": "0000110011101101010100000011000010000101101100111010111101000110010010101112212211121221222121112122111121111221121212222122211122211222121212211111111111111111111111", "positions_angstrom": [[2.664, 7.051, 7.633], [5.564, 3.476, 8.104], [6.219, 0.589, 7.134], [2.446, 10.055, 9.044], [2.631, 5.514, 13.246], [7.404, 9.748, 10.528], [6.163, 3.412, 6.604], [1.375, 8.033, 5.6], [7.77, 8.492, 12.982], [7.563, 7.064, 10.547], [9.926, 8.007, 11.676], [8.824, 4.387, 7.422], [3.945, 5.89, 12.209], [9.065, 1.76, 12.009], [7.292, 1.156, 8.246], [0.267, 5.451, 11.226], [5.41, 6.345, 6.11], [4.088, 7.152, 9.93], [6.736, 7.254, 5.801], [0.285, 10.019, 10.361], [0.376, 8.959, 7.852], [8.032, 5.595, 8.102], [9.531, 3.603, 8.662], [0.558, 3.048, 8.684], [3.46, 4.846, 8.683], [6.916, 9.828, 6.4], [1.646, 6.796, 13.214], [5.538, 3.758, 12.787], [0.179, 8.973, 6.253], [4.008, 6.889, 5.416], [3.392, 2.081, 8.704], [5.607, 4.732, 5.786], [0.747, 3.929, 11.537], [7.649, 8.38, 6.592], [3.836, 6.4, 8.56], [9.908, 4.815, 6.281], [5.872, 1.86, 6.137], [2.165, 8.363, 13.308], [5.21, 6.528, 7.709], [1.445, 7.749, 10.058], [10.403, 9.579, 11.879], [7.77, 8.082, 8.202], [4.234, 7.416, 11.485], [9.808, 6.8, 9.3], [9.162, 8.438, 5.954], [3.307, 0.58, 8.082], [8.23, 6.848, 9.082], [1.049, 9.458, 13.007], [10.154, 2.956, 12.215], [0.934, 4.253, 6.176], [1.995, 4.183, 12.57], [4.21, 3.451, 8.968], [7.393, 0.803, 9.873], [6.106, 1.544, 10.525], [1.138, 9.17, 9.264], [7.17, 8.393, 11.451], [0.987, 2.714, 5.554], [4.492, 3.621, 10.536], [1.383, 4.032, 7.705], [1.86, 5.415, 5.542], [4.829, 0.07, 7.83], [1.173, 3.164, 10.171], [8.716, 1.57, 10.421], [2.594, 0.757, 6.627], [7.766, 3.491, 6.622], [7.819, 3.882, 15.838], [0.278, 0.039, 5.747], [2.464, 6.873, 6.013], [5.634, 8.067, 11.791], [0.528, 1.597, 7.936], [0.146, 6.951, 10.652], [1.073, 1.298, 6.406], [10.837, 8.641, 17.823], [4.946, 10.305, 15.628], [8.884, 5.446, 19.27], [2.964, 8.669, 22.941], [1.494, 8.672, 21.548], [8.119, 10.198, 18.737], [9.465, 8.68, 21.341], [2.966, 1.668, 22.941], [1.25, -0.009, 17.851], [7.786, 1.801, 17.604], [5.503, 8.925, 17.632], [1.819, -0.079, 23.362], [10.631, 3.392, 19.597], [2.965, 5.166, 22.939], [10.882, 3.419, 21.826], [2.938, 3.465, 19.88], [8.219, 5.171, 22.925], [4.263, 6.918, 23.311], [5.628, 6.92, 21.836], [4.096, 1.525, 19.247], [4.262, -0.081, 23.316], [7.318, 5.4, 17.763], [7.69, 9.353, 15.796], [10.408, 1.63, 17.618], [9.465, 1.67, 21.343], [6.718, 1.584, 15.377], [1.497, 5.168, 21.542], [5.626, -0.08, 21.838], [4.064, 5.194, 19.276], [5.268, 6.815, 19.678], [5.27, 10.397, 19.788], [2.736, 6.81, 19.531], [4.211, 8.674, 21.355], [9.505, 0.271, 12.476], [10.578, 0.036, 19.656], [3.176, 5.272, 14.729], [2.932, 10.249, 18.898], [6.74, 8.671, 21.542], [5.629, 3.419, 21.835], [1.39, 6.854, 18.088], [10.604, 6.798, 19.669], [6.743, 1.668, 21.549], [2.063, 4.862, 17.819], [10.884, 6.92, 21.824], [4.265, 8.57, 19.183], [9.516, 6.923, 23.294], [7.072, -0.082, 23.36], [8.218, 8.671, 22.927], [9.468, 5.172, 21.34], [9.305, 8.7, 19.274], [1.818, 3.42, 23.362], [9.514, -0.077, 23.304], [4.215, 1.667, 21.355], [3.95, 2.4, 15.108], [4.407, 8.424, 15.903], [3.076, 7.882, 17.374], [8.22, 1.669, 22.931], [10.88, -0.077, 21.828], [4.263, 3.415, 23.311], [6.722, 0.085, 17.068], [9.082, 1.654, 19.131], [6.743, 5.171, 21.541], [7.073, 3.423, 23.356], [1.821, 6.917, 23.357], [8.078, 7.213, 19.438], [9.513, 3.421, 23.296], [3.119, 3.817, 16.061], [4.214, 5.166, 21.355], [6.56, 3.407, 17.882], [1.496, 1.671, 21.546], [7.074, 6.922, 23.355], [5.454, 3.47, 19.668], [3.203, 8.466, 12.077], [1.629, 3.364, 18.735], [8.402, 5.454, 16.338], [9.868, 5.647, 17.402], [5.785, 7.469, 14.883], [8.101, 3.507, 19.333], [1.249, 0.363, 15.9], [10.787, 1.827, 15.788], [8.478, 6.693, 15.123], [7.423, 8.052, 14.661], [4.671, 4.419, 11.762], [2.862, 8.562, 14.709], [7.714, 2.215, 12.776], [5.311, 1.64, 17.714], [5.185, 0.949, 12.98], [6.046, 2.243, 12.127], [1.218, 3.288, 15.731], [8.004, 2.478, 15.122], [5.148, 1.258, 14.678], [9.362, 1.84, 14.89], [2.449, 2.052, 17.874], [4.63, 4.405, 17.403]]}, "run_times": ["melt and quench of 2 cells with the learned potential PET-MAD, 64 runs (166 atoms): 2,776 to 7,722 s each on 4 vCPUs (AMD EPYC, Intel Xeon).", "r²SCAN relaxation, 128 runs (166 atoms): 108 to 814 s each on 16 vCPUs (AMD EPYC, Intel Xeon).", "HSE06 single point, 4 runs (166 atoms): 473 to 689 s each on 16 vCPUs (AMD EPYC)."]}